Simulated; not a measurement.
{"formula": "Sc5Mo2C7", "space_group": "Cmmm", "property": "electric field gradients and quadrupole couplings", "method": {"name": "r²SCAN", "program": "dft", "known_error": "In our tests on 74 crystals, 83 quadrupole couplings of various elements lay typically 10% from the measured ones, and within 25% four times in five, though small ones can be far off."}, "notes": ["The gradients are for atoms at rest. Vzz is the tensor's principal value of largest size. A coupling is the size of eQVzz/h, for the isotope's tabulated quadrupole moment Q (Stone, IAEA, INDC(NDS)-0833, 2021). A site's number counts its element's sites in the structure's order."], "values": {"sites": {"Sc1": {"Vzz_1e21_V_per_m2": 8.66, "asymmetry": 0.0, "Vzz_axis": "along a", "isotope": "45Sc", "quadrupole_coupling_size_MHz": 46.1, "highest_NQR_line_MHz": 9.87}, "Sc2": {"Vzz_1e21_V_per_m2": 1.96, "asymmetry": 0.08, "Vzz_axis": "at 27° to its shortest bond (to C)", "isotope": "45Sc", "quadrupole_coupling_size_MHz": 10.4, "highest_NQR_line_MHz": 2.23}, "Mo": {"Vzz_1e21_V_per_m2": -17.1, "asymmetry": 0.59, "isotope": "95Mo", "quadrupole_coupling_size_MHz": 9.1, "highest_NQR_line_MHz": 2.58}, "C1": {"Vzz_1e21_V_per_m2": -4.56, "asymmetry": 0.17}, "C2": {"Vzz_1e21_V_per_m2": -2.61, "asymmetry": 0.02}, "C3": {"Vzz_1e21_V_per_m2": -0.48, "asymmetry": 0.26}, "C4": {"Vzz_1e21_V_per_m2": 0.05, "asymmetry": 0.41}}}, "structure": {"cell": {"a": 7.879, "b": 13.838, "c": 3.227}, "sites": [["Sc", "2a", 0, 0, 0], ["Sc", "8q", 0.2101, 0.3722, 0.5], ["Mo", "4i", 0, 0.2126, 0], ["C", "2b", 0.5, 0, 0], ["C", "4e", 0.25, 0.25, 0], ["C", "4g", 0.3296, 0, 0], ["C", "4j", 0, 0.1171, 0.5]], "relaxed_in": "r²SCAN", "starting_structure": "a calculated one, made by putting other elements into a structure from the Materials Project or the Crystallography Open Database and relaxing it with the learned potential PET-OMat"}, "ground_state": {"method": "r²SCAN", "program": "dft", "energy_above_hull_meV_per_atom": 0, "magnetic_order": "none"}, "notes_on_the_results": {"notes": ["At Mo, C1, C2, C3 and C4, a coarser mesh of k-points may change the gradient by up to a quarter, or by 0.04 × 10²¹ V/m² where it is small."]}, "run_times": {"this_property": ["r²SCAN single point with electric field gradients, 2 runs (14 atoms): 7 s (520 k-points) and 15 s (1,080 k-points) on 16 vCPUs (AMD EPYC)."]}}